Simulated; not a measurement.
{"step": "MoOI* → MoI* + O*", "face": "Mo(110)", "about": "Part of a network of reactions for the thermal atomic layer deposition of Mo on itself. The slab was cut from the crystal at rev-vdW-DF2's lattice (a = 3.149 Å), and is 6.7 Å thick, with its lowest 50% of atoms held. In rev-vdW-DF2's tests of this slab with Cl, CO and an adatom, a finer k-mesh than the energies' moved an energy of adsorption by up to 0.03 eV (1.5%), a wider cell (where the site was the same) by 0.02 eV (0.8%), and more held layers by 0.02 eV (0.9%), where the percentages are of those energies' mean size. ", "method": "Plane-wave PAW DFT in our DFT code. rev-vdW-DF2 made the structures and vibrations, from starts that learned potentials proposed, and r²SCAN+rVV10, optB88-vdW and RPBE are single points on those structures. optB88-vdW is close kin to rev-vdW-DF2, so their agreement shows little, and RPBE has no dispersion, so it binds large fragments too weakly. A star marks what is adsorbed. Each fragment is alone in its cell on a clean face, where a film that grows is crowded and rough. Energies are electronic, with no zero-point energy unless they say so. The slab is Mo64, with its lowest 32 atoms held, in a cell of 1.12 nm² by 22.5 Å, with a dipole correction. Its k-mesh is 2×2 shifted for structures and 3×3 for energies, which are extrapolated from a Gaussian smearing of 0.2 eV. Each energy had a search for lower electronic states. rev-vdW-DF2's also tested for a magnet, and the other methods have spin only where it found one. Wavenumbers are with the slab held still, so by the reduced mass the stretch of a bond to one of its atoms is too low, by up to about half where that atom is much the lighter. Reactants and products are each at their lowest found, and apart, from runs that aren't among those timed here. Atoms count as bonded within 1.22 times the sum of their covalent radii plus 0.1 Å, and hollows of different stacking aren't told apart.", "search": "The learned potential PET-MAD began 18 scans and 40 guesses with the bonds half made, and refined the lowest, which it also tried at 24 other places. Another learned potential climbed from 32 copies of the lowest tops. DFT tried 3 of the lowest paths, and a lower one may exist. Moves between sites and conformers are taken to be faster than the step. One calculator jumped between all these structures, which is the likely cause of any warning on its trajectory's energy.", "known_errors": ["Against 15 barriers of small molecules on Ru, Rh, Ir and NiAl, derived from measurements (three are those of functionals that match molecular beams, one of them RPBE), the mean absolute error was 0.41 eV (46% of the mean size) in rev-vdW-DF2, 0.50 (55%) in r²SCAN+rVV10, 0.35 (39%) in optB88-vdW and 0.16 (18%) in RPBE. On average rev-vdW-DF2 put the 7 from the gas 0.56 eV (77%) too low, the 5 splittings on the surface 0.29 eV (31%) too low and the 3 recombinations 0.28 eV (22%) too high. In rev-vdW-DF2, 29 differences between them of over 0.2 eV (0.87 on average) were 58% off, and 86% had the right sign. So rev-vdW-DF2 missed our pass mark (0.2 eV and 25%, with differences under 50% off and 85% right in sign). RPBE met it. Trends between faces are barely tested. No measured case had a halogen, a precursor or a large ligand, or was on Mo or a silicide.", "In all 26 whole reactions that were checked against tabulated enthalpies (of metal halides, carbonyls and RuO₄), all four methods put the way from the gaseous precursor to the film too far uphill, by a mean 1.6 to 1.9 eV a molecule (47% to 57% of the mean size). Their spread doesn't show this error, and how it's shared among the steps is unknown.", "A random 162 steps were searched again on PET-MAD alone, about three times as hard and from another seed. In rev-vdW-DF2 its top was over 0.1 eV lower (about 14% of a typical barrier) in 24, and that much higher in 11. Only 10 of the lower ones were converged saddles that lead to the products, and those were at most 0.5 eV lower.", "As a test of the program alone, VASP made r²SCAN+rVV10 single points on the same structures for 1099 steps of smaller fragments without spin. Its barriers differed from our DFT code's by a mean 0.004 eV (0.6% of their mean size), and by at most 0.03."], "outcome": "The top is a saddle that was converged on DFT's forces, with a negative curvature along its mode. DFT relaxations from its two sides gave the structures before and after it. Those could stop at 0.05 eV/Å, so either may be a shelf and no true minimum.", "top_above_the_reactants_eV": {"rev-vdW-DF2": 0.39, "r²SCAN+rVV10": 0.4, "optB88-vdW": 0.38, "RPBE": 0.35, "range": "0.05 eV, 13% of their mean size (0.02 eV without RPBE)"}, "reaction_energy_eV": {"rev-vdW-DF2": -0.11, "r²SCAN+rVV10": -0.08, "optB88-vdW": -0.13, "RPBE": -0.17, "range": "0.09 eV, 73% of their mean size (0.05 eV without RPBE)", "signs": "agree"}, "rates": {"about": "By transition-state theory, at kT/h over the highest in free energy of the top and the two sides, with no tunnelling, diffusion or count of equivalent paths. Where two fragments meet, a constant is per site, and is to be multiplied by both coverages. The adsorbate's atoms vibrate harmonically on a rigid slab, with imaginary modes and those under 50 cm⁻¹ raised to that, which understates the entropy of what is loosely bound.", "°C": [200, 300, 400], "forward": {"rev-vdW-DF2_zero_point_change_to_the_top_eV": -0.01, "rev-vdW-DF2_prefactor_over_the_top_at_300_°C_per_s": "2.7e+12", "log10_rate_constant_per_s": {"rev-vdW-DF2": [8.4, 9.1, 9.6], "r²SCAN+rVV10": [8.3, 9.0, 9.6], "optB88-vdW": [8.5, 9.2, 9.7], "RPBE": [8.8, 9.4, 9.9], "range": [0.5, 0.4, 0.3], "range_without_RPBE": [0.2, 0.2, 0.1]}}, "backward": {"rev-vdW-DF2_zero_point_change_to_the_top_eV": -0.01, "rev-vdW-DF2_prefactor_over_the_top_at_300_°C_per_s": "1.5e+12", "log10_rate_constant_per_s": {"rev-vdW-DF2": [6.9, 7.8, 8.5], "r²SCAN+rVV10": [7.1, 8.0, 8.6], "optB88-vdW": [6.8, 7.8, 8.4], "RPBE": [6.7, 7.7, 8.4], "range": [0.4, 0.3, 0.2], "range_without_RPBE": [0.3, 0.2, 0.2]}}}, "in_rev-vdW-DF2": {"apart": {"MoOI*": "Mo to 4 Mo; I to 3 Mo; O to 3 Mo", "MoI*": "Mo to 4 Mo; I to 3 Mo", "O*": "O to 3 Mo"}, "along_the_path": {"before": {"eV_against_the_top_on_the_structures_mesh": -0.17, "parting_Mo1–O3_Å": 2.15, "bonded": "Mo to 4 Mo; I to 2 Mo; O to 3 Mo"}, "top": {"eV_against_the_top_on_the_structures_mesh": 0.0, "parting_Mo1–O3_Å": 2.8, "bonded": "Mo to 4 Mo; I to 3 Mo; O to 3 Mo"}, "after": {"eV_against_the_top_on_the_structures_mesh": -0.51, "parting_Mo1–O3_Å": 3.62, "bonded": "Mo to 4 Mo; I to 3 Mo; O to 3 Mo"}}, "at_the_top": {"bonds_to_the_slab_Å": {"Mo1–Mo(s)": [2.38, 2.55, 2.56, 3.26], "I2–Mo(s)": [2.92, 2.94, 2.94], "O3–Mo(s)": [2.05, 2.09, 2.1]}, "own_bonds_Å": {"Mo1–I2": 2.85}, "bader_charge_e": -1.32, "bader_charges_e": {"Mo1": 0.18, "I2": -0.4, "O3": -1.11}, "work_function_eV": {"clean": 4.84, "with_it": 4.29}, "d_band_centre_of_the_bonded_atoms_when_clean_eV": -0.21, "largest_move_of_a_slab_atom_Å": 0.14, "wavenumbers_cm-1": "29i 53 94 110 139 213 265 347 443", "structure_Å": "Mo1 0.00 0.00 1.85; I2 -2.77 -0.30 2.46; O3 2.73 -0.34 1.32; Mo(s) 1.32 -1.31 0.11; Mo(s) 0.34 1.44 -0.02; Mo(s) -1.35 -1.29 0.10; Mo(s) -2.37 1.35 0.06; Mo(s) -4.17 -1.21 0.05; Mo(s) 4.09 -1.31 0.06; Mo(s) 3.07 1.29 0.12"}}, "run_times": ["a search for a fragment's poses with the learned potential PET-MAD (67 atoms): 223 s on 16 vCPUs (AMD EPYC).", "a search for a step's saddles with the learned potential PET-MAD (67 atoms): 368 s on 16 vCPUs (AMD EPYC).", "rev-vdW-DF2 search for a saddle and its ends in our DFT code, with the learned potential PET-MAD choosing the steps (67 atoms): 791 s on 16 vCPUs (AMD EPYC).", "rev-vdW-DF2 relaxation of a slab in our DFT code (64 atoms): 29 s on 16 vCPUs (AMD EPYC).", "rev-vdW-DF2 single point on a slab in our DFT code, with a search for lower electronic states, 3 runs (64 to 67 atoms): 19 to 273 s each on 16 vCPUs (AMD EPYC).", "r²SCAN+rVV10 single point on a slab in our DFT code, with a search for lower electronic states, 2 runs (64 to 67 atoms): 123 to 169 s each on 16 vCPUs (AMD EPYC).", "optB88-vdW single point on a slab in our DFT code, with a search for lower electronic states, 2 runs (64 to 67 atoms): 37 to 56 s each on 16 vCPUs (AMD EPYC).", "RPBE single point on a slab in our DFT code, with a search for lower electronic states, 2 runs (64 to 67 atoms): 32 to 46 s each on 16 vCPUs (AMD EPYC).", "searches for saddles and their ends with a learned potential, and not DFT (67 atoms): 14 s on one shared H100.", "rev-vdW-DF2 force constants of an adsorbate by finite differences in our DFT code (67 atoms): 371 s on 16 vCPUs (AMD EPYC)."]}